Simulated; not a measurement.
{"formula": "C20H14ClFeNO2", "space_group": "P-1", "property": "Bader charges", "method": {"name": "r²SCAN+rVV10, with Bader's analysis of the density", "program": "our DFT code", "known_error": "In our tests on over 100 crystals, our DFT code's and VASP's mean charges of an element differed by 0.01 e in the median, and by about 0.3 e at most, in perchlorates, where our DFT code's match a calculation with all the electrons."}, "notes": ["Sites are numbered by element in the order of the structure's list, and are given only where an element's atoms differ by 0.05 e or more.", "A Bader charge is not an oxidation state: in a salt it's usually smaller, and in an alloy it also counts how the atoms share the space.", "Our own script averages the atoms' charges, and gives any maximum of the density on a bond between two like atoms of a non-metal or metalloid to those atoms."], "caution": "The crystal's structure or ground state is in some doubt; see the notes after the results.", "values": {"mean_charges_e": {"N": -1.31, "H": 0.09, "Fe": 0.84, "C": 0.09, "O": -1.2, "Cl": -0.27}, "charges_of_unlike_sites_e": {"H1": 0.09, "H2": 0.08, "H3": 0.07, "H4": 0.11, "H5": 0.12, "H6": 0.14, "H7": 0.08, "H8": 0.07, "H9": 0.1, "H10": 0.08, "H11": 0.07, "H12": 0.09, "H13": 0.09, "H14": 0.1, "C1": 0.03, "C2": -0.14, "C3": 0.0, "C4": 1.43, "C5": 0.37, "C6": 0.02, "C7": -0.14, "C8": -0.14, "C9": 0.02, "C10": -0.14, "C11": -0.04, "C12": -0.01, "C13": -0.15, "C14": -0.16, "C15": -0.15, "C16": -0.09, "C17": 1.49, "C18": -0.15, "C19": -0.03, "C20": -0.16}, "mean_basin_volumes_Å3": {"N": 11.9, "H": 6.2, "Fe": 10.4, "C": 9.9, "O": 18.2, "Cl": 32.7}}, "structure": {"cell": {"a": 6.036, "b": 10.41, "c": 12.904, "alpha": 73.72, "beta": 83.47, "gamma": 82.16}, "sites": [["N", "2i", 0.1884, 0.0222, 0.2494], ["H", "2i", 0.0577, 0.6096, 0.7398], ["H", "2i", 0.111, 0.6559, 0.1012], ["H", "2i", 0.1199, 0.3471, 0.0644], ["H", "2i", 0.1614, 0.2177, 0.7684], ["H", "2i", 0.2141, 0.9715, 0.6449], ["H", "2i", 0.1639, 0.9336, 0.0219], ["H", "2i", 0.2433, 0.6409, 0.9103], ["H", "2i", 0.2462, 0.5707, 0.2671], ["H", "2i", 0.3414, 0.8464, 0.507], ["H", "2i", 0.3042, 0.2969, 0.4553], ["H", "2i", 0.3315, 0.4737, 0.0918], ["H", "2i", 0.3736, 0.4793, 0.6289], ["H", "2i", 0.4308, 0.1746, 0.3153], ["H", "2i", 0.4664, 0.7821, 0.9602], ["Fe", "2i", 0.3415, 0.3941, 0.855], ["C", "2i", 0.0254, 0.7678, 0.5197], ["C", "2i", 0.0599, 0.301, 0.9115], ["C", "2i", 0.1025, 0.9111, 0.6241], ["C", "2i", 0.068, 0.0257, 0.1607], ["C", "2i", 0.1157, 0.094, 0.3273], ["C", "2i", 0.1742, 0.8411, 0.5473], ["C", "2i", 0.1826, 0.3027, 0.9991], ["C", "2i", 0.2014, 0.2334, 0.8429], ["C", "2i", 0.1924, 0.238, 0.4328], ["C", "2i", 0.2293, 0.5773, 0.7595], ["C", "2i", 0.2089, 0.9439, 0.0977], ["C", "2i", 0.2628, 0.1691, 0.3549], ["C", "2i", 0.3266, 0.5927, 0.8503], ["C", "2i", 0.4011, 0.2356, 0.986], ["C", "2i", 0.3966, 0.5088, 0.7006], ["C", "2i", 0.4127, 0.1891, 0.8901], ["C", "2i", 0.3904, 0.9389, 0.2471], ["C", "2i", 0.4027, 0.5177, 0.2446], ["C", "2i", 0.3988, 0.8907, 0.147], ["C", "2i", 0.4463, 0.4665, 0.152], ["O", "2i", 0.1156, 0.9121, 0.8566], ["O", "2i", 0.4734, 0.0877, 0.686], ["Cl", "2i", 0.1156, 0.6796, 0.4234]], "relaxed_in": "r²SCAN+rVV10", "starting_structure": "a measured one from the Crystallography Open Database"}, "ground_state": {"method": "r²SCAN+rVV10", "program": "our DFT code", "energy_above_hull_meV_per_atom": 272, "magnetic_order": "none"}, "notes_on_the_results": {"notes": ["The remaining notes are on the crystal's structure and ground state.", "In our tests on crystals of molecules, so narrow a gap in r²SCAN+rVV10 was typically 40 to 50% narrower than HSE06's."]}, "run_times": {"this_property": ["Our DFT code, r²SCAN+rVV10 single point with Bader charges (78 atoms, 64 k-points): 82 s on 16 vCPUs (Intel Xeon)."]}}